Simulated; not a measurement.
{"formula": "Fe6CoRh", "space_group": "P4/mmm", "property": "magnetic ground state among collinear orders", "method": {"name": "r²SCAN", "program": "dft", "known_error": "On metals of V to Ni other than oxides and halides in our tests, it told rightly whether a magnet has a net moment or is an antiferromagnet in 82 of 96, made strong magnets' net moments 14% too large on average, and gave moments to 13 of 22 that have no magnetic order. Its competing phases and elements may have used any of our builds. Put on one zero, their energies agreed within 0.13 meV per atom in nine of ten, but about one magnetic run in fifty ended in another state."}, "notes": ["The moments are spins alone, and a site's is that within a sphere whose radius is about 0.4 of its atom's shortest bond.", "A label such as Fe1 counts that element's sites, in the structure's order.", "Moments that are too large can reverse the polarisation's sign, as they do in iron.", "r²SCAN puts the magnetic metals Cr, Fe and Co too low in energy beside many of their compounds, so one that has been made can seem unstable, most of all where that element is among its competing phases.", "In our tests r²SCAN made most magnetic metals' net moments too large, a few by over half. A weak moment can be several times too large, and even a large one may not be real."], "caution": "Some of these results are doubtful; see the notes after them.", "structure": {"cell": {"a": 4.081, "c": 5.785}, "sites": [["Fe", "1a", 0, 0, 0], ["Fe", "1d", 0.5, 0.5, 0.5], ["Fe", "4i", 0, 0.5, 0.2584], ["Co", "1b", 0, 0, 0.5], ["Rh", "1c", 0.5, 0.5, 0]], "relaxed_in": "r²SCAN", "starting_structure": "a calculated one from the Open Quantum Materials Database"}, "values": {"magnetic_order": "ferromagnetic", "kind_of_order_is_decided_in_this_method": true, "net_moment_μB_per_formula_unit": 19.3, "magnetisation_T": 2.34, "site_moments_μB": {"Fe1": 2.79, "Fe2": 2.64, "Fe3": 3.0, "Co": 1.97, "Rh": 0.94}, "spin_polarisation_at_fermi_level_percent": -29, "list_of_orders": [{"order": "parallel spins", "energy_meV_per_magnetic_atom": 0}, {"order": "spins opposed in none of the Fe2–Fe3 pairs at 2.47 Å, all of the Fe1–Fe3 pairs at 2.53 Å and all of the Co–Fe1 pairs at 2.89 Å", "energy_meV_per_magnetic_atom": 205}, {"order": "spins opposed in 1/4 of the Fe2–Fe3 pairs at 2.47 Å, 1/4 of the Fe1–Fe3 pairs at 2.53 Å and none of the Co–Fe1 pairs at 2.89 Å", "energy_meV_per_magnetic_atom": 220}, {"order": "spins opposed in all of the Fe2–Fe3 pairs at 2.47 Å, none of the Fe1–Fe3 pairs at 2.53 Å and none of the Co–Fe1 pairs at 2.89 Å", "energy_meV_per_magnetic_atom": 230}]}, "ground_state": {"method": "r²SCAN", "program": "dft", "energy_above_hull_meV_per_atom": 24}, "notes_on_the_results": {"notes": ["By their coarse meshes of k-points, the list's energies can be several meV off.", "The polarisation is averaged over about 0.1 eV, and is negative since it favours the minority spin.", "This is the lowest state found from 20 collinear starts. The list's distances and energies, per Fe or Co atom, are from rougher runs with fewer k-points, on the structure relaxed from parallel spins. With the two compared states relaxed and with the full k-points, the best other state lies 198 meV per Fe or Co atom higher. The list leaves out further states, from +347 up.", "The ground state leaves out spin–orbit coupling, which is strong on Rh, and can change or remove the moments, and with them the order and any gap."]}}